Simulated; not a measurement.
{"formula": "Cs2NbBr5Cl", "space_group": "I4mm", "property": "Bader charges", "method": {"name": "r²SCAN+rVV10, with Bader's analysis of the density", "program": "our DFT code", "known_error": "In our tests on over 100 crystals, our DFT code's and VASP's mean charges of an element differed by 0.01 e in the median, and by about 0.3 e at most, in perchlorates, where our DFT code's match a calculation with all the electrons."}, "notes": ["A Bader charge is not an oxidation state: in a salt it's usually smaller, and in an alloy it also counts how the atoms share the space.", "Our own script averages the atoms' charges, and gives any maximum of the density on a bond between two like atoms of a non-metal or metalloid to those atoms.", "The remaining notes are on the crystal's structure and ground state.", "Without a U, the gap in r²SCAN+rVV10 of a compound with moments on an open d shell can be several times too narrow.", "r²SCAN+rVV10 can choose the wrong magnetic order, or give one to a crystal that really has none."], "values": {"mean_charges_e": {"Cs": 0.86, "Nb": 2.02, "Br": -0.62, "Cl": -0.62}, "mean_basin_volumes_Å3": {"Cs": 36.6, "Nb": 13.1, "Br": 36.5, "Cl": 32.0}}, "structure": {"cell": {"a": 7.674, "c": 10.243}, "sites": [["Cs", "4b", 0, 0.5, 0], ["Nb", "2a", 0, 0, 0.2481], ["Br", "2a", 0, 0, 0.4971], ["Br", "8c", 0.2402, 0.2402, 0.2501], ["Cl", "2a", 0, 0, 0.0158]], "relaxed_in": "r²SCAN+rVV10", "starting_structure": "a calculated one from the Alexandria database"}, "ground_state": {"method": "r²SCAN+rVV10", "program": "our DFT code", "energy_above_hull_meV_per_atom": 0, "magnetic_order": "antiferromagnetic"}, "run_times": {"this_property": ["Our DFT code, r²SCAN+rVV10 single point with Bader charges (18 atoms, 64 k-points, spin-polarised): 46 s on 16 vCPUs (Intel Xeon)."]}}